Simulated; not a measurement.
{"formula": "Na4MgSi2Te6", "space_group": "C2", "property": "relaxed structure and formation energy", "method": {"name": "r²SCAN+rVV10", "program": "dft"}, "notes": ["A learned potential took the relaxation's first steps, and DFT finished it. No distortion of lower symmetry was looked for, except any that an order of spins or orbitals brings, so the crystal may be unstable against one.", "The values with spin–orbit coupling rest on a further run, with no atom moved. All the others leave it out.", "The hull is built from a list of measured and predicted phases of these elements, in the same method. Most of those were relaxed by a learned potential and then loosely by DFT, which in a few left the potential's cell as it was.", "A label such as Na1 counts that element's sites, in the structure's order.", "The formation energy is relative to bcc Na, hcp Mg, diamond Si and trigonal Te.", "Our list of phases has no other structure of this formula, so none was compared.", "The gap in r²SCAN+rVV10 is typically 20 to 30% too narrow, by our tests.", "With spin–orbit coupling a gap in r²SCAN+rVV10 is usually too narrow, so it needn't be nearer the real one than the gap without."], "values": {"formation_energy_eV_per_atom": -0.788, "energy_above_hull_meV_per_atom": 0, "cohesive_energy_eV_per_atom": 3.17, "band_gap_eV": 2.19, "gap_is_direct": false, "least_direct_gap_eV": 2.22, "density_g_per_cm3": 4.13, "volume_Å3_per_atom": 28.99, "magnetic_order": "none", "formation_energy_with_spin_orbit_eV_per_atom": -0.781, "band_gap_with_spin_orbit_eV": 2.04, "least_direct_gap_with_spin_orbit_eV": 2.11, "dimensions_of_bonding": 3, "is_polar": true, "nearest_neighbours_Å": {"Si–Si": 2.34, "Si–Te": 2.5, "Mg–Te": 2.95, "Na–Te": 3.12}, "neighbours": {"Na1 and Na2": "6 Te at 3.12 to 3.43 Å [NaTe₆ octahedron, angles 78 to 105°]", "Na3 and Na4": "6 Te at 3.16 to 3.27 Å [NaTe₆ octahedron, angles 81 to 104°]", "Mg": "6 Te (2 at 2.95, 2 at 3.00 and 2 at 3.07 Å) [MgTe₆ octahedron, angles 83 to 94°]", "Si": "1 Si at 2.34 Å and 3 Te (1 at 2.50, 1 at 2.51 and 1 at 2.53 Å) [SiTe₃, with angles of 107, 112 and 114°]", "Te1, Te2 and Te3": "1 Si at 2.50 to 2.53 Å, 1 Mg at 2.95 to 3.07 Å and 4 Na at 3.12 to 3.43 Å"}, "shortest_distances_of_other_pairs_Å": {"Na–Si": 3.72, "Mg–Si": 3.73, "Na–Na": 3.93}, "lowest_mixture_of_other_formulas": [{"formula": "Na4Si2Te5", "space_group": "P-1", "share_of_atoms": 0.846, "formation_energy_eV_per_atom": -0.73, "structure_is_by_analogy": true}, {"formula": "MgTe", "space_group": "P6_3mc", "share_of_atoms": 0.154, "formation_energy_eV_per_atom": -1.029, "structure_is_from": "the Materials Project"}], "energy_above_that_mixture_meV_per_atom": -12}, "structure": {"cell": {"a": 8.123, "b": 12.818, "c": 7.574, "beta": 107.07}, "sites": [["Na", "2a", 0, 0, 0], ["Na", "2a", 0, 0.3063, 0], ["Na", "2a", 0, 0.6277, 0], ["Na", "2b", 0, 0.4625, 0.5], ["Mg", "2b", 0, 0.8172, 0.5], ["Si", "4c", 0.1506, 0.1431, 0.5545], ["Te", "4c", 0.2268, 0.975, 0.7343], ["Te", "4c", 0.2373, 0.654, 0.7206], ["Te", "4c", 0.2357, 0.7994, 0.2498]], "relaxed_in": "r²SCAN+rVV10", "before_relaxation": {"source": "a guess, made by putting other elements into another crystal's structure, and relaxing or resizing it with learned potentials", "space_group": "C2", "cell": {"a": 8.15, "b": 12.902, "c": 7.625, "beta": 106.98}, "sites": [["Na", "2a", 0, 0, 0], ["Na", "2a", 0, 0.3077, 0], ["Na", "2a", 0, 0.632, 0], ["Na", "2b", 0, 0.4658, 0.5], ["Mg", "2b", 0, 0.8198, 0.5], ["Si", "4c", 0.1503, 0.1452, 0.5536], ["Te", "4c", 0.227, 0.9781, 0.7327], ["Te", "4c", 0.2371, 0.6567, 0.7198], ["Te", "4c", 0.2376, 0.801, 0.2519]]}}, "notes_on_the_results": {"notes": ["Through their 6 Te, Na1 and Na2 each share edges with 8 Na and 2 Mg, and corners with 2 Na (Na–Te–Na 168 to 173°), 2 Mg and 6 Si. Through its 6 Te, Na3 shares edges with 8 Na, 2 Mg and 2 Si, and corners with 2 Na (Na–Te–Na 175°), 2 Mg and 2 Si. Through its 6 Te, Na4 shares edges with 6 Na, 3 Mg and 2 Si, and corners with 6 Na (Na–Te–Na 168 to 175°) and 2 Si. Through its 6 Te, Mg shares edges with 9 Na and 2 Si, and corners with 6 Na and 2 Si. Through its 3 Te, Si shares edges with 2 Na and 1 Mg, and corners with 8 Na and 1 Mg.", "The relaxed crystal is itself among the listed phases, one built by analogy with a form of Na₄MgSi₂Se₆.", "No moments survive from a start with parallel spins.", "The band gap is indirect, from a point near k = (0.4, 0, 0.33) to a point near k = (0.13, 0, 0.39). At their nearest, the two edges' k-points lie 0.21 Å⁻¹ apart. The least direct gap lies at a point near k = (0.2, 0, 0.33). Here k is in the reciprocal axes of the conventional cell."], "on_the_method": {"known_error": "On compounds with a large volume per atom in our tests, it missed measured formation enthalpies by 0.06 eV per atom and volumes by 1.7% on average. Its competing phases and elements may have used any of our builds. Put on one zero, their energies agreed within 0.13 meV per atom in nine of ten, but about one magnetic run in fifty ended in another state."}}, "run_times": {"relaxation_and_ground_state": ["The learned potential PET-MAD, first guess at the structure, which DFT may not use (13 atoms): 14 s on 4 vCPUs (AMD EPYC).", "r²SCAN+rVV10 single point, 2 runs (13 atoms, 3×3×3 k-mesh): 11 s and 38 s (spin-polarised) on 4 vCPUs (Intel Xeon).", "r²SCAN+rVV10 single point (13 atoms, 5×5×5 k-mesh): 18 s on 16 vCPUs (Intel Xeon).", "r²SCAN+rVV10 relaxation (13 atoms, 3×3×3 k-mesh, 5 steps): 15 s on 16 vCPUs (Intel Xeon).", "r²SCAN+rVV10 single point with band energies, 2 runs (13 atoms, 3×3×3 k-mesh): 18 s (bands at 44 k-points) and 19 s (bands at 78 k-points) on 16 vCPUs (Intel Xeon).", "r²SCAN+rVV10 single point with band energies, 2 runs (13 atoms, 3×3×3 k-mesh, bands at 15 k-points): 26 s each on 4 vCPUs (Intel Xeon).", "r²SCAN+rVV10+SOC single point with band energies, 2 runs (13 atoms, 3×3×3 k-mesh): 24 s (with a search for the band edges over many further k-points) and 27 s (bands at 13 k-points) on 16 vCPUs (Intel Xeon).", "Together these used 40 vCPU-minutes."]}}